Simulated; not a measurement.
{"formula": "TlTmSe2", "space_group": "R-3m", "property": "orbital make-up of the electronic states", "method": {"name": "r²SCAN+rVV10, with Löwdin's projections of the states", "program": "our DFT code", "known_error": "In our tests on 61 crystals, our DFT code and VASP agreed within 0.05 eV on a centre and 1 point on a share nine times in ten, but another choice of orbitals often changes a share by 10 to 60% of itself, and typically moves a centre by 0.1 eV, or by 0.3 for an early metal's d and 0.7 for a metal's p."}, "notes": ["Our DFT code projects the states on free atoms' orbitals, made orthogonal by Löwdin's method, and our own script averages over energy, so counts and shares are approximate.", "A shell's centre is the mean energy of the middle 80% of its filled states, over all its element's atoms, and its marks are the means around their 10% and 90% points. Its count includes its share of the bonds, so a formally empty shell has one too.", "Energies are from the valence-band top, and states are counted down to −17 eV. A shell may have gaps between its marks, so its centre is a mean and needn't be a level. Weight in a distant band can pull a mark far out, and the centre too.", "The shares of the highest filled and the lowest empty state are means over any states that are degenerate with them. Those within 0.3 eV can differ, since a flatter band nearby can outweigh that state.", "The rest of the states lies in shells that aren't named, such as most elements' outer s, or in no orbital, as between the atoms. Most metals' empty p shells aren't projected on, so their neighbours' counts and shares take in part of that weight.", "The d shell of Tm is wide enough to take in part of the neighbours' states, so its weight in the filled states can be too high.", "These states are calculated without spin–orbit coupling, which would split Se 4p and Tl 6p.", "The remaining notes are on the crystal's structure and ground state.", "Tm is calculated as trivalent, with its 4f electrons held in the core, so their moment and levels are left out. Its PAW file is pslibrary's, regenerated with an added f projector that was set by agreement with VASP.", "The gap in r²SCAN+rVV10 is typically 20 to 30% too narrow, by our tests.", "With spin–orbit coupling a gap in r²SCAN+rVV10 is usually too narrow, so it needn't be nearer the real one than the gap without.", "The ground state's values with spin–orbit coupling are our DFT code's without it, plus the changes that VASP finds in r²SCAN, since our DFT code can't add it with our PAW files that hold 4f electrons in the core."], "caution": "The crystal's structure or ground state is in some doubt; see the notes after the results.", "values": {"filled_shells": {"Tl 6s": {"electrons_per_atom": 1.9, "centre_eV": -5.07, "lower_mark_eV": -6.6, "upper_mark_eV": -1.7}, "Tl 6p": {"electrons_per_atom": 0.9, "centre_eV": null, "lower_mark_eV": null, "upper_mark_eV": -2.3}, "Tm 5d": {"electrons_per_atom": 1.8, "centre_eV": null, "lower_mark_eV": null, "upper_mark_eV": -1.9}, "Se 4p": {"electrons_per_atom": 4.6, "centre_eV": -2.81, "lower_mark_eV": -4.7, "upper_mark_eV": -1.6}}, "shares_within_0.3_eV_of_the_valence_band_top_percent": {"Se 4p": 76, "Tl 6s": 20, "Tm 5d": 1, "Tl 6p": 1, "the rest": 2}, "shares_within_0.3_eV_of_the_conduction_band_bottom_percent": {"Tl 6p": 47, "Tm 5d": 27, "Se 4p": 11, "Tl 6s": 1, "the rest": 15}, "shares_of_the_highest_filled_state_percent": {"Se 4p": 78, "Tl 6s": 21, "the rest": 1}, "shares_of_the_lowest_empty_state_percent": {"Tl 6p": 63, "Se 4p": 15, "Tm 5d": 6, "the rest": 16}}, "structure": {"cell": {"a": 4.073, "c": 23.109}, "sites": [["Tl", "3a", 0, 0, 0], ["Tm", "3b", 0, 0, 0.5], ["Se", "6c", 0, 0, 0.2342]], "relaxed_in": "r²SCAN+rVV10", "starting_structure": "a calculated one from the Materials Project"}, "ground_state": {"method": "r²SCAN+rVV10", "program": "our DFT code", "energy_above_hull_meV_per_atom": 0, "magnetic_order_without_4f_moments": "none"}, "notes_on_the_results": {"notes": ["Part of Tl 6p lies far down, among the s bands, which pull its lower mark down to −13.0 eV, and can pull its centre too, which comes out at −5.23 eV, so neither is given as a value.", "Part of Tm 5d lies far down, among the s bands, which pull its lower mark down to −12.5 eV, and can pull its centre too, which comes out at −3.99 eV, so neither is given as a value.", "The remaining notes are on the crystal's structure and ground state.", "The ground state's band edges weren't searched for again with spin–orbit coupling, so its gap with that may be too wide."]}, "run_times": {"this_property": ["Our DFT code, r²SCAN+rVV10 single point with density of states (4 atoms, 7×7×7 k-mesh, 16×16×16 k-mesh for the density of states): 13 s on 16 vCPUs (AMD EPYC)."]}}